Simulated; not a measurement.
{"what": "One He atom of 25 eV hits bare W(100), along the normal, as an ion from a plasma would", "aimed_at": "point 24 of an evenly scattered sequence", "series": "Other records change one of the energy, the projectile, the angle, the aim and the surface.", "method": "Born–Oppenheimer dynamics on r²SCAN forces from plane-wave PAW DFT in VASP, at a cutoff of 400 eV, with the PAW files W_sv_GW and He_GW, one k-point off Γ, Gaussian smearing of 0.2 eV and no dipole correction. Our script moved the atoms by velocity Verlet, with a varying time step. The slab was relaxed in r²SCAN, to forces of 0.04 eV/Å, and starts at rest, with no thermal or zero-point motion. The He arrives as a neutral atom with 25 eV far from the surface, and stands for an ion that has been neutralised on its way in. The atoms at the slab's back are on weak springs, with friction and a mass of at least 16 daltons, so that they take up the shock as a deep solid would. Atoms over 3.6 Å to the side of the first contact have a weaker friction, which takes up what would have spread sideways, unless the projectile has touched them or they're off their sites. Spin-polarised states are tried as atoms come loose, but only for H and for those with two or more unpaired electrons when free, and not always for fast ones, which can be taken out from 1 Å beyond a bond's length. If a trial's state is lower, and the atom or group that gains the moment is loose, that gets the difference back as motion, having been pulled back by too high a state. Otherwise the difference is lost. Whatever comes clear of the slab is taken out of the cell, and its energy is corrected for the rest of its way by calculating it and the slab apart. The run ends 60 fs after the last atom had 1 eV or was on its way out, or at a limit of time or steps. It goes on for up to 510 fs after the hardest collision while a halogen, or a projectile heavier than He, is driven in and most of the energy is potential, since it may then rebound. If a bond has changed, an atom other than H is over 2 Å from its place, or the slab has gained or lost an atom, it's then relaxed with its back held, which is a sudden quench.", "surface": "The slab was cut from the bulk crystal, with 7 atomic layers. The lowest 2 are held at the bulk's places. The cell is narrower than the usual one, in which the electrons converged too slowly. That should matter little, since He of this energy hardly moves W. For this impact it was thickened by 1.6 Å of its crystal. The cell is W₆₄, over 80 Å², and 11.1 Å thick. Here only 8 atoms count as its back, and the rest are free. In r²SCAN its top layer relaxed into the c(2×2) zigzag, with its atoms 0.28 Å to either side of their ideal places.", "known_errors": "This is one trajectory, and no yield or mean. The first collision changes smoothly with the aim and the energy, but what leaves and what damage stays can change wholly with a shift of a few tenths of an Å, as a real surface's vibrations would bring. The surface is undamaged, where one under a plasma is soon disordered. The electrons stay in their ground state, so an ion's neutralisation energy and any heating of the electrons are left out. Along the part of its path that lies no more than 1 Å outside the slab, Lindhard and Scharff's formula puts the projectile's loss to them at 7.9 eV (32% of its energy), which is only a rough guide for so slow an atom. The usual cells' sizes and frictions were tested with the learned potential NEP89 and a ZBL repulsion, on 780 impacts of Ar at 25 to 75 eV on 13 surfaces, against cells of about 800 to 1,500 atoms, which for the amorphous ones were wider but no deeper. The projectile's fate was the same in 97%, and the energy that it kept differed by a mean 0.4% of the impact's. Where either cell lost an atom off its top, both lost as many in about 70%. The counts of broken bonds differed by 28% of their mean. In r²SCAN this method passed our check against measured scattering and trapping of noble gases on Pt and W, which doesn't test damage or sputtering. For Xe of 4 to 14 eV on Pt(111), the 89 of 96 trajectories that left at the measured angles lost a mean 47% of their energy, against 53% measured at 800 K (Rettner, Barker and Bethune, Phys. Rev. Lett. 67, 2183 (1991), read off a later replot). Their mean error was 11% of the loss, and 34% of its larger changes, of which 94% had the right sign. That met the mark that we had set beforehand. Of He atoms of 8, 15 and 25 eV on W(100), in a narrower cell of 64 atoms with the c(2×2) reconstruction, 0 of 32, 4 of 32, 9 of 32 weren't reflected, which a thin slab and a short run overstate, against 1%, 6%, 20% measured (van Gorkum and Kornelsen, Radiat. Eff. 52, 25 (1980)). That met the mark that we had set beforehand.", "doubts": ["Some of these results are doubtful; see the notes after them."], "depths": "Depths count down from the host's top, which is the highest atom of its own elements in the slab at rest, outside any loose molecule, and are negative above that. Bonds are judged by distance.", "first_atoms_near_the_line_of_flight_in_r²SCAN": [{"atom": "W", "depth_Å": 0.0, "off_the_line_by_Å": 1.63, "bonded_to": "9 W", "its_shortest_bond_Å": 2.49, "Bader_charge_e": -0.11}, {"atom": "W", "depth_Å": 1.5, "off_the_line_by_Å": 1.06, "bonded_to": "13 W", "its_shortest_bond_Å": 2.49, "Bader_charge_e": 0.07}, {"atom": "W", "depth_Å": 3.1, "off_the_line_by_Å": 1.39, "bonded_to": "14 W", "its_shortest_bond_Å": 2.72, "Bader_charge_e": 0.02}, {"atom": "W", "depth_Å": 3.1, "off_the_line_by_Å": 1.97, "bonded_to": "14 W", "its_shortest_bond_Å": 2.71, "Bader_charge_e": 0.02}], "outcome_in_r²SCAN": "The He hasn't left by the end, when it's 8.2 Å beneath the host's top, with 1.3 eV of kinetic energy. Once relaxed it lies 8.4 Å beneath the host's top, 1.85 Å from the nearest W. Nothing leaves within 382 fs. Once relaxed, the slab's remaining atoms are within 0.2 Å of their places, and no bond between them is broken or new.", "the_trajectory_in_r²SCAN": {"fs": 382, "steps": 400, "the_projectile's_greatest_depth_Å": 9.67, "its_closest_approaches_Å": {"W": 1.04}, "greatest_kinetic_energy_of_one_of_the_slab's_atoms_eV": {"W": {"in_the_trajectory": 1.76, "from_a_head-on_collision_of_two_free_atoms": 2.09}}, "where_the_energy_is_at_the_end_eV": {"the_motion_of_all_that_left": 0.0, "the_motion_of_all_that_stayed": 7.55, "potential_energy": 11.12, "taken_up_by_friction": 6.56, "lost_by_the_total's_error": -0.23}, "some_steps": {"columns": ["fs", "the projectile's depth, Å", "its kinetic energy, eV", "its nearest atom, Å", "the slab's kinetic energy, eV", "the potential energy, eV"], "rows": [[0.4, -3.12, 24.95, "W 3.52", 0.0, 0.04], [2.3, -2.47, 24.83, "W 2.96", 0.0, 0.16], [4.1, -1.82, 24.53, "W 2.45", 0.0, 0.46], [6.0, -1.17, 23.82, "W 2.01", 0.0, 1.17], [8.0, -0.52, 22.28, "W 1.71", 0.0, 2.72], [10.0, 0.12, 20.29, "W 1.66", 0.01, 4.7], [12.2, 0.76, 15.41, "W 1.29", 0.05, 9.56], [14.7, 1.34, 15.51, "W 1.34", 0.34, 9.13], [26.1, 3.79, 1.49, "W 1.04", 1.35, 22.36], [56.6, 3.59, 10.54, "W 1.39", 4.12, 10.56], [114.0, 8.63, 6.09, "W 1.53", 4.64, 14.01], [215.0, 7.5, 2.46, "W 1.68", 6.16, 13.58], [379.9, 8.12, 0.98, "W 1.57", 6.27, 11.46]]}}, "the_hardest_collision": {"about": "The step with the greatest force on the projectile, before anything had left. Its potential energy counts from the slab at rest and the projectile far away, and is a single point in each method on r²SCAN's structures. ", "fs": 26.1, "depth_Å": 3.79, "nearest_atom": "W", "distance_Å": 1.04, "r²SCAN_force_eV_per_Å": 83.5, "the_projectile's_kinetic_energy_eV": 1.49, "potential_energy_eV": {"r²SCAN": 22.36, "r²SCAN+rVV10": 22.31, "PBEsol": 21.77, "RPBE": 22.83}, "the_methods'_spread": "1.06 eV, which is 4% of the impact's energy", "potential_energy_in_tests_eV": {"r²SCAN with a cutoff of 600 eV": 22.12}}, "afterwards": {"about": "The slab was relaxed in r²SCAN to forces of 0.03 eV/Å, which can leave a few tenths of an eV of strain. The lasting energy is that of this slab over the untouched slab's and the free projectile's. The other methods' are single points on r²SCAN's structures. One k-point couples the damage to its periodic images, so each method's value includes +0.09 eV, by which a shifted 2×2 mesh changes r²SCAN's on the same structures.", "lasting_energy_eV (negative is downhill)": {"r²SCAN": 5.89, "r²SCAN+rVV10": 5.86, "PBEsol": 5.64, "RPBE": 6.19}, "methods_on_its_sign": "they agree", "the_projectile's_place": "-5.04 4.64 -8.40"}, "starting_structure": {"about": "36 atoms at and beneath the first contact, relaxed in r²SCAN. All places are in Cartesian Å, with x and y from the aim, and z from the host's top. The line of flight crosses x = y = 0 at z = 2.00.", "cell": [[0.0, 8.942, 0.0], [-8.942, -4.471, 0.0], [0.0, 0.0, 25.1]], "atoms": ["W 0.50 1.55 0.00", "W -1.71 -1.24 0.00", "W 0.50 -2.92 0.00", "W 2.76 -1.24 0.00", "W -1.71 3.23 0.00", "W 2.76 3.23 0.00", "W -3.97 1.55 0.00", "W -3.97 -2.92 0.00", "W 0.51 -0.92 -1.50", "W -1.72 1.23 -1.50", "W 2.75 1.24 -1.50", "W 0.51 3.55 -1.50", "W -1.72 -3.24 -1.50", "W -3.96 -0.92 -1.50", "W 2.75 -3.23 -1.50", "W 4.98 -0.92 -1.50", "W 0.52 1.29 -3.10", "W -1.72 -0.98 -3.10", "W 2.75 -0.97 -3.10", "W 0.52 -3.18 -3.10", "W -1.72 3.50 -3.10", "W -3.96 1.29 -3.10", "W 2.75 3.50 -3.10", "W -3.96 -3.18 -3.10", "W 0.52 -0.96 -4.66", "W -1.71 1.28 -4.66", "W 2.76 1.28 -4.66", "W 0.52 3.51 -4.66", "W -1.71 -3.19 -4.66", "W -3.95 -0.96 -4.66", "W 2.76 -3.19 -4.66", "W 4.99 -0.96 -4.66", "W 0.52 1.28 -6.27", "W -1.71 -0.96 -6.27", "W 2.76 -0.96 -6.27", "W 0.52 -3.19 -6.27"]}, "notes_on_the_results": {"doubts": ["The run reached its limit of steps at 382 fs, while an atom was still fast or loose or might rebound, so more might yet have happened."]}, "run_times": ["r²SCAN relaxation in VASP, 3 runs (64 atoms): 2,251 to 3,655 s each on 32 vCPUs (AMD EPYC).", "single points of a free atom or molecule in VASP, in several spin states (r²SCAN), 2 runs (1 atoms): 33 to 42 s each on 16 vCPUs (AMD EPYC).", "a leg of a r²SCAN trajectory in VASP, 4 runs (65 atoms): 849 to 12,168 s each on 32 vCPUs (AMD EPYC, Intel Xeon).", "single points in VASP (r²SCAN, r²SCAN+rVV10, PBEsol, RPBE), 3 runs (64 to 65 atoms): 951 to 1,292 s each on 32 vCPUs (AMD EPYC, Intel Xeon).", "single points of a free atom or molecule in VASP, in several spin states (r²SCAN, r²SCAN+rVV10, PBEsol, RPBE) (1 atoms): 79 s on 16 vCPUs (AMD EPYC).", "r²SCAN relaxation in VASP, after an impact (65 atoms): 3,241 s on 32 vCPUs (AMD EPYC).", "single point in VASP (r²SCAN), 4 runs (64 to 65 atoms): 1,323 to 1,736 s each on 32 vCPUs (AMD EPYC, Intel Xeon).", "r²SCAN single point in VASP, with Bader's charges by critic2 (64 atoms): 726 s on 32 vCPUs (Intel Xeon)."]}